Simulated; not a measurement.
{"formula": "NaMnI3", "space_group": "P2_1/m", "property": "magnetic ground state among collinear orders", "method": {"name": "r²SCAN+U+rVV10 (U = 1.7 eV on Mn)", "program": "dft", "known_error": "On oxides and halides with a U in our tests, it told rightly whether a magnet has a net moment or is an antiferromagnet in 158 of 184, missed measured ordered moments by 0.3 μB on average, and gave an order to 10 of 11 that really have none. Its competing phases and elements may have used any of our builds. Put on one zero, their energies agreed within 0.13 meV per atom in nine of ten, but about one magnetic run in fifty ended in another state."}, "notes": ["The moments are spins alone, and a site's is that within a sphere whose radius is about 0.4 of its atom's shortest bond.", "A label such as I2 counts that element's sites, in the structure's order.", "The values with spin–orbit coupling rest on a further run, with no atom moved and the spins started along c. All the others leave it out.", "In our tests on five chlorides and bromides, the gap in r²SCAN with a U was up to 1.5 eV too narrow.", "With spin–orbit coupling a gap in r²SCAN+U+rVV10 is usually too narrow, so it needn't be nearer the real one than the gap without."], "caution": "Some of these results are doubtful; see the notes after them.", "structure": {"cell": {"a": 7.603, "b": 4.278, "c": 10.696, "beta": 103.07}, "sites": [["Na", "2e", 0.2209, 0.25, 0.479], ["Mn", "2e", 0.3585, 0.25, 0.8424], ["I", "2e", -0.0007, 0.25, 0.6939], ["I", "2e", 0.5348, 0.25, 0.3256], ["I", "2e", 0.7262, 0.25, 0.9945]], "relaxed_in": "r²SCAN+U+rVV10 (U = 1.7 eV on Mn)", "starting_structure": "a calculated one from the Alexandria database"}, "values": {"magnetic_order": "antiferromagnetic", "kind_of_order_is_decided_in_this_method": true, "net_moment_μB_per_formula_unit": 0.0, "site_moments_μB": {"Mn": [4.61, -4.61], "I2": [0.03, -0.03], "I3": [0.05, -0.05]}, "with_spin_orbit": {"sizes_of_spin_moments_μB": {"Mn": 4.61}}, "without_it_on_the_same_k_points": {"sizes_of_spin_moments_μB": {"Mn": 4.61}}, "list_of_orders": [{"order": "the ground state's order (spins opposed in none of the Mn–Mn pairs at 4.16 Å, half at 7.34 Å and none at 8.36 Å)", "energy_meV_per_magnetic_atom": -0.9}, {"order": "spins opposed in none of the Mn–Mn pairs at 4.16 Å, half at 7.34 Å and all at 8.36 Å", "energy_meV_per_magnetic_atom": -0.8}, {"order": "spins opposed in none of the Mn–Mn pairs at 4.16 Å, none at 7.34 Å and all at 8.36 Å", "energy_meV_per_magnetic_atom": -0.6}, {"order": "parallel spins", "energy_meV_per_magnetic_atom": 0}, {"order": "spins opposed in all of the Mn–Mn pairs at 4.16 Å, all at 7.34 Å and all at 8.36 Å", "energy_meV_per_magnetic_atom": 2.0}]}, "ground_state": {"method": "r²SCAN+U+rVV10", "program": "dft", "energy_above_hull_meV_per_atom": 40}, "notes_on_the_results": {"notes": ["By their coarse meshes of k-points, the list's energies can be several meV off.", "Spins are parallel out to 4.28 Å, and opposed in half of the Mn–Mn pairs at 7.34 Å and in all at 7.60 Å. The spins form alternating (1 0 −1) layers, 6.8 Å apart.", "This is the lowest state found from nine collinear starts. The list's distances and energies, per Mn, are from rougher runs with fewer k-points, on the structure relaxed from parallel spins. With the full k-points, and relaxed only where that promised a gain, this state lies 0.9 meV per Mn below parallel spins. Relaxing this order promised next to no gain, so its structure is the one to which the parallel start relaxed. The list leaves out further states, from +0.2 up.", "The ground state's band edges weren't searched for again with spin–orbit coupling, so its gap with that may be too wide."]}}